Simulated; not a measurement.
{"formula": "Tl4GaBr5", "space_group": "I4/mmm", "property": "electric field gradients and quadrupole couplings", "method": {"name": "r²SCAN+rVV10", "program": "dft", "known_error": "In our tests on 74 crystals, 83 quadrupole couplings of various elements lay typically 10% from the measured ones, and within 25% four times in five, though small ones can be far off."}, "notes": ["The gradients are for atoms at rest. Vzz is the tensor's principal value of largest size. A coupling is the size of eQVzz/h, for the isotope's tabulated quadrupole moment Q (Stone, IAEA, INDC(NDS)-0833, 2021). A site's number counts its element's sites in the structure's order.", "Spin–orbit coupling is left out, which can move the gradients at and beside Tl. In our tests it moved some heavy elements' by next to nothing, and Bi's in Bi₂Se₃ by over half.", "We haven't compared a gradient at Tl1 and Tl2 with measurement, so the known error doesn't cover it.", "The remaining notes are on the crystal's structure and ground state.", "Without spin–orbit coupling, the gap in r²SCAN+rVV10 of a halide of Tl or Pb is typically about 10% too narrow.", "With spin–orbit coupling a gap in r²SCAN+rVV10 is usually too narrow, so it needn't be nearer the real one than the gap without."], "values": {"sites": {"Tl1": {"Vzz_1e21_V_per_m2": 1.19, "asymmetry": 0.0}, "Tl2": {"Vzz_1e21_V_per_m2": 0.42, "asymmetry": 0.0}, "Ga": {"Vzz_1e21_V_per_m2": -2.02, "asymmetry": 0.0, "isotope": "69Ga", "quadrupole_coupling_size_MHz": 8.34, "highest_NQR_line_MHz": 4.17}, "Br1": {"Vzz_1e21_V_per_m2": -0.45, "asymmetry": 0.0, "Vzz_axis": "along c (towards a neighbouring Tl)", "isotope": "79Br", "quadrupole_coupling_size_MHz": 3.35, "highest_NQR_line_MHz": 1.68}, "Br2": {"Vzz_1e21_V_per_m2": 0.95, "asymmetry": 0.0, "Vzz_axis": "along c (along its bonds to Ga and Tl)", "isotope": "79Br", "quadrupole_coupling_size_MHz": 7.06, "highest_NQR_line_MHz": 3.53}, "Br3": {"Vzz_1e21_V_per_m2": -0.134, "asymmetry": 0.0, "Vzz_axis": "along c (towards a neighbouring Tl)", "isotope": "79Br", "quadrupole_coupling_size_MHz": 1.0, "highest_NQR_line_MHz": 0.502}}}, "structure": {"cell": {"a": 4.618, "c": 32.59}, "sites": [["Tl", "4e", 0, 0, 0.1974], ["Tl", "4e", 0, 0, 0.4008], ["Ga", "2a", 0, 0, 0], ["Br", "2b", 0, 0, 0.5], ["Br", "4e", 0, 0, 0.0939], ["Br", "4e", 0, 0, 0.2971]], "relaxed_in": "r²SCAN+rVV10", "starting_structure": "a calculated one from the Alexandria database"}, "ground_state": {"method": "r²SCAN+rVV10", "program": "dft", "energy_above_hull_meV_per_atom": 80, "magnetic_order": "none"}, "notes_on_the_results": {"notes": ["By Löwdin's projections, Br1's p orbital along the axis of Vzz holds 1.77 electrons, and the two across it 1.78 each on average; Br2's p orbital along the axis of Vzz holds 1.77 electrons, and the two across it 1.78 each on average; Br3's p orbital along the axis of Vzz holds 1.79 electrons, and the two across it 1.78 each on average. These counts move charge from anions to cations, so they compare only between sites with like neighbours, and to about 0.03 electron. In our tests an imbalance of under 0.2 electron followed the gradient poorly."]}, "run_times": {"this_property": ["r²SCAN+rVV10 single point with electric field gradients (10 atoms, 128 k-points): 27 s on 4 vCPUs (Intel Xeon).", "r²SCAN+rVV10 single point (10 atoms, 128 k-points): 29 s on 4 vCPUs (Intel Xeon).", "Together these used 3.7 vCPU-minutes."]}}